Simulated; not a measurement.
{"formula": "PdSeO4", "space_group": "C2/c", "property": "point defect", "of": {"defect": "F on O's site", "site": ["O", "8f", 0.1766, 0.0809, 0.7827]}, "method": {"name": "r²SCAN supercell at one k-point, searched from several starting structures in PBEsol, corrected for its size, and set against HSE06's band edges", "program": "VASP 6.6.1, with our DFT code for the band edges and the permittivity, and pydefect 0.10.1 for the correction", "known_error": "Twenty donors' levels were 0.15 eV from measured ones on average, but the seven deeper than 0.1 eV were 0.4 off and the worst 1.4; formation energies were 0.5 eV off for Schottky and Frenkel pairs, nearly all in halides, and a like calculation of neutral oxygen vacancies was 0.8 eV off."}, "notes": ["Charges from +1 to −1 were calculated, in a supercell of 48 atoms whose images lie 9.9 Å apart. There, at one mean-value k-point, away from Γ, VASP relaxed twelve defect structures with PBEsol, and then, with r²SCAN, the best at each charge that the defect held. A relaxation stops, often at its first step in the second functional, once it is predicted to gain under 4 meV more in the first or 8 meV in the second, and that gain is counted. One that runs out of steps may have up to 50 meV left. The size correction (after Kumagai and Oba) uses a static permittivity of 4.9 to 6.6 by axis. Of two sites it is on the one that is lowest at a charge of +1, by 0.46 eV in PBEsol. Its other charges were started only there, and on another site its levels may differ.", "Only the nearest neighbours are listed, so longer bonds may be left out. In such a compound of Pd, HSE06's gap may be too wide as well as too narrow, and the levels' depths err with it. The edges' error also passes into the formation energies of charged states, and of those with a shallow or localised carrier.", "The remaining notes are on the crystal's structure and ground state.", "In our tests on compounds of Rh, Ir, Pd, Pt or Au with oxygen or a halogen, the gap in r²SCAN was typically 30 to 50% narrower than HSE06's, which may itself be too wide."], "caution": "Some of these results are doubtful; see the notes after them.", "structure": {"cell": {"a": 7.961, "b": 5.883, "c": 7.925, "beta": 96.81}, "sites": [["Pd", "4c", 0.25, 0.25, 0], ["Se", "4e", 0, 0.0712, 0.25], ["O", "8f", 0.0186, 0.2311, 0.0799], ["O", "8f", 0.1766, 0.0809, 0.7827]], "relaxed_in": "r²SCAN", "starting_structure": "a calculated one from the Materials Project"}, "values": {"host_band_gap_eV": 3.3, "stable_charges": [0, -1], "further_charges_may_be_stable": true, "transition_levels": [{"charges": "0/-1", "above_valence_band_eV": 1.53, "below_conduction_band_eV": 1.78}], "formation_energy_with_fermi_level_at_valence_band_top_eV": {"0": 0.92, "-1": 2.45}, "formation_energy_with_fermi_level_in_mid_gap_eV": 0.79, "growth_for_these_energies": {"chemical_potentials_from_elements_at_0_K_eV": {"F": -1.74, "O": -0.14}, "in_equilibrium_with": ["the phases into which the crystal would decompose, in its place", "solid PdO₂ (structure by analogy)", "solid Pd(SeO₃)₂ (structure by analogy)", "solid Pd₂O₃ from OQMD", "solid SeOF₂ from the Materials Project"]}, "unpaired_electrons": {"0": 1, "-1": 0}, "capture_of_a_carrier": {"charge_before": 0, "captures": "electron", "zero_phonon_line_eV": 1.78, "relaxation_energy_eV": 0.32, "mean_phonon_energy_meV": 55, "huang_rhys_factor": 5.7, "classical_barrier_to_nonradiative_capture_eV": 1.69, "emission_peak_if_radiative_eV": 1.46, "emission_width_at_300_K_eV": 0.35}}, "ground_state": {"method": "r²SCAN", "program": "our DFT code", "energy_above_hull_meV_per_atom": 77, "magnetic_order": "none"}, "notes_on_the_results": {"notes": ["Aligned by the mean electrostatic potential, HSE06's valence-band top lies 0.95 eV below r²SCAN's, and its conduction-band bottom 0.72 eV above r²SCAN's, whose gap is 1.63 eV with the supercell's settings. Unless it is said below, a deep level stays put while those edges move, so its depth changes by that edge's shift.", "It isn't clear whether one of its orbitals shifts with a band edge from r²SCAN to HSE06, which leaves its donor level (between 2.74 and 3.30 eV below the conduction-band bottom) unsettled.", "At a charge of 0, with one unpaired electron and 66% of the atoms' spin on two O, two Pd and one F, it has 1 Pd at 1.95 Å and 1 Se at 2.28 Å, where O had 1 Se at 1.66 Å and 1 Pd at 2.01 Å, and lies 0.8 Å off the site. At a charge of −1, it has 1 Pd at 1.94 Å, where O had 1 Se at 1.66 Å and 1 Pd at 2.01 Å (of which 1 Se is now 2.40 Å away), and lies 1.0 Å off the site.", "By these energies the crystal can't form from O₂ at 1000 K and 1 bar (−1.10 eV for O), so, of the growths that its competing phases allow, the one that needs the least of that gas is taken, whether or not it is the best. These energies put the crystal 77 meV per atom above its competing phases of other formulas, so it is taken as level with them, which narrows the chemical potentials' range or fixes them.", "At a charge of 0 the defect can capture an electron from the conduction-band bottom, which frees 1.78 eV. The atoms then move, by 1.7 amu^½ Å in mass-weighted distance, and give 0.32 eV to phonons, so the emission peaks at 1.46 eV. Of that relaxation, 0.13 eV is the correction for the cell's size, mostly for the ions' polarisation beyond it. The motion and its forces are only those within the cell. By the forces that set off that motion, the phonons' mean energy is 55 meV, and so the Huang–Rhys factor is 5.7. That makes the band 0.31 eV wide at half its height in the cold, and 0.35 eV at 300 K. The two states' parabolas cross 1.7 eV up, which is the classical barrier to capture without light. Any error in HSE06's gap passes into these energies. Stiff modes rule the phonons' mean energy, so the Huang–Rhys factor is a lower bound. The electron is taken from its band's edge, though by this method it first traps itself in this crystal, by 0.44 eV, which would lower the zero-phonon line by as much. In our tests in GaN, this method's emission peaks were 0.15 to 0.9 eV too low.", "The charge +1 would be stable if its energy weren't taken to move with the valence-band top from r²SCAN to HSE06. In our runs HSE06 gave about two thirds of such defects a positive charge, so any level near that band may be wrong, and +1 may be stable.", "These numbers aren't settled, and are only for information. With the Fermi level at the valence-band top, the formation energy came out at 2.26 eV at a charge of +1.", "With the Fermi level less than 0.86 eV below the conduction-band bottom its energy is below zero, so it would form until it had pushed the Fermi level back. No growth is in equilibrium with so unstable a crystal. Its own atoms' chemical potentials are on average 0.08 eV higher than those that are used, and one element's may be many times that, which would shift the formation energies, but not the levels. The supercell's shape and volume were held, and the strain around this F reaches its images, so the formation energies may be too high or too low.", "The remaining notes are on the crystal's structure and ground state.", "Learned potentials relaxed some other structures of this formula and put them higher, and DFT didn't calculate them, so one may still be lower."]}, "run_times": {"this_property": ["Our DFT code, r²SCAN single point (12 atoms, 48 k-points): 10 s on 4 vCPUs (Intel Xeon Platinum 8488C).", "Our DFT code, HSE06 single point with band energies (12 atoms, 48 k-points, bands at 6 k-points): 73 s on 16 vCPUs (AMD EPYC).", "Our DFT code, r²SCAN single point with band energies (12 atoms, 108 k-points, bands at 4 k-points): 9 s on 4 vCPUs (AMD EPYC).", "Our DFT code, r²SCAN DFPT Γ-point phonons, permittivity and Born charges with their ground state (12 atoms, 96 k-points, further k-points of its own for the field's response): 41 s on 16 vCPUs (Intel Xeon).", "pydefect, finite-size charge corrections, 17 runs: 2 to 3 s each on 4 vCPUs (AMD EPYC), summing to 46 s.", "Its runs, timed or not, include those on the perfect crystal, and any on an element, but not those behind its hull of competing phases."]}}